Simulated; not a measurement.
{"series": "Loss of NHtBu from M(NHtBu)2 as a radical, in the gas", "what_changes": "the central atom, M", "about": "These values are gathered from the members' own records, and the series may have further members that aren't given here. A pair of members is compared in the methods that have both. The methods disagree on it if two put it in opposite orders, each by more than any stated margin, and it's otherwise too close to tell if one is within that margin. Signs are counted likewise. A percentage is null where the mean size is within the margin. Agreement between methods doesn't show that they're right.", "quantities": [{"quantity": "the reaction's enthalpy at 298 K, in kJ/mol", "methods_and_checks": ["Single points, in Gaussian bases, on PBE0-D3(BJ) structures, with shared vibrational and spin–orbit terms. CCSD(T) is in a triple-zeta basis, with MP2's correction to quadruple zeta. A member may never have been made. The check that follows covers only the members that are marked as within it. On 36 measured main-group bond enthalpies (nearly all to H, halogens or alkyls, and none of them to Ga or In), ωB97M-V is off by a mean of 10 kJ/mol (3.1%), and passes the marks that were set beforehand."], "members": [{"member": "Mg(NHtBu)2", "ωB97M-V": 333.6, "PBE0-D3(BJ)": 304.7, "r²SCAN-D4": 299.3, "ωB97M(2)": 320.0, "CCSD(T)": 331.5}, {"member": "Zn(NHtBu)2", "ωB97M-V": 332.6, "PBE0-D3(BJ)": 315.4, "r²SCAN-D4": 308.9, "ωB97M(2)": 340.1, "CCSD(T)": 348.9}, {"member": "Se(NHtBu)2", "ωB97M-V": 205.4, "PBE0-D3(BJ)": 198.5, "r²SCAN-D4": 184.6, "ωB97M(2)": 214.1, "CCSD(T)": 209.6}, {"member": "Te(NHtBu)2", "ωB97M-V": 205.6, "PBE0-D3(BJ)": 198.6, "r²SCAN-D4": 184.2, "ωB97M(2)": 214.6, "CCSD(T)": 211.7}], "agreement": {"margin": 4.0, "all methods": {"on_each_member's_sign": {"agree": 4, "disagree": 0}, "on_each_pair's_order": {"agree": 4, "disagree": 0, "too_close_to_tell": 2}}, "PBE0-D3(BJ) against ωB97M-V": {"on_each_member's_sign": {"agree": 4, "disagree": 0}, "on_each_pair's_order": {"agree": 4, "disagree": 0, "too_close_to_tell": 2}, "mean_difference": -15.0, "mean_absolute_difference_as_percent_of_the_mean_size": 5.6, "mean_absolute_difference_in_changes_between_members_as_percent_of_their_mean_size": 14.9}, "r²SCAN-D4 against ωB97M-V": {"on_each_member's_sign": {"agree": 4, "disagree": 0}, "on_each_pair's_order": {"agree": 4, "disagree": 0, "too_close_to_tell": 2}, "mean_difference": -25.1, "mean_absolute_difference_as_percent_of_the_mean_size": 9.3, "mean_absolute_difference_in_changes_between_members_as_percent_of_their_mean_size": 8.4}, "ωB97M(2) against ωB97M-V": {"on_each_member's_sign": {"agree": 4, "disagree": 0}, "on_each_pair's_order": {"agree": 4, "disagree": 0, "too_close_to_tell": 2}, "mean_difference": 2.9, "mean_absolute_difference_as_percent_of_the_mean_size": 3.6, "mean_absolute_difference_in_changes_between_members_as_percent_of_their_mean_size": 13.5}, "CCSD(T) against ωB97M-V": {"on_each_member's_sign": {"agree": 4, "disagree": 0}, "on_each_pair's_order": {"agree": 4, "disagree": 0, "too_close_to_tell": 2}, "mean_difference": 6.12, "mean_absolute_difference_as_percent_of_the_mean_size": 2.7, "mean_absolute_difference_in_changes_between_members_as_percent_of_their_mean_size": 11.2}}}, {"quantity": "the length of the bond that breaks, in Å", "methods_and_checks": ["Relaxed in PBE0-D3(BJ), in the DFT code. On 33 measured gas-phase bond lengths, PBE0-D3(BJ) is off by a mean of 0.009 Å (0.5%), and passes the marks that were set beforehand."], "members": [{"member": "Mg(NHtBu)2", "PBE0-D3(BJ)": 1.898}, {"member": "Zn(NHtBu)2", "PBE0-D3(BJ)": 1.796}, {"member": "Se(NHtBu)2", "PBE0-D3(BJ)": 1.829}, {"member": "Te(NHtBu)2", "PBE0-D3(BJ)": 2.007}]}]}